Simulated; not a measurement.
{"formula": "CsLu(BH4)4", "space_group": "I4_1/a", "property": "spin–orbit splittings at the band edges", "method": {"name": "r²SCAN with spin–orbit coupling", "program": "dft", "known_error": "In our tests on 11 semiconductors with no atom heavier than tellurium, r²SCAN's split-off energies were typically 5% under the measured ones (in Carrier and Wei, arXiv:cond-mat/0403409), while its gaps are usually too narrow, and its spin splittings have had only one test against measurement (Sakano et al., arXiv:1205.3005)."}, "notes": ["The bands, and so the gap, were made self-consistent with spin–orbit coupling, with no atom moved.", "The crystal has an inversion, which with time reversal keeps every level twofold, so no band's spins are split.", "Coordinates of k are in the reciprocal axes of the conventional cell.", "The remaining notes are on the crystal's structure and ground state.", "The gap in r²SCAN is typically 20 to 30% too narrow, by our tests."], "values": {"r²SCAN_gap_without_the_coupling_eV": 6.73, "r²SCAN_gap_with_the_coupling_eV": 6.66, "valence_top_at": "near k = (0.21, 0.12, 0.08)", "conduction_bottom_at": "near k = (0.13, 0.04, 1)", "valence_spin_splitting_meV": 0, "valence_spin_splitting_coefficient_α_eV_Å": 0, "conduction_spin_splitting_meV": 0, "conduction_spin_splitting_coefficient_α_eV_Å": 0}, "structure": {"origin_choice": 2, "cell": {"a": 7.432, "c": 18.896}, "sites": [["Cs", "4a", 0, 0.25, 0.125], ["Lu", "4b", 0, 0.25, 0.625], ["B", "16f", 0.107, 0.0008, 0.6949], ["H", "16f", 0.0517, 0.4648, 0.7077], ["H", "16f", 0.11, 0.4436, 0.545], ["H", "16f", 0.1156, 0.4681, 0.3691], ["H", "16f", 0.1285, 0.0867, 0.9796]], "relaxed_in": "r²SCAN", "starting_structure": "a guess, made by putting other elements into another crystal's structure, and relaxing or resizing it with learned potentials"}, "ground_state": {"method": "r²SCAN", "program": "dft", "energy_above_hull_meV_per_atom": 0, "magnetic_order": "none"}, "notes_on_the_results": {"notes": ["Without the coupling, neither edge is a threefold level that lies clear of the other bands, so no split-off energy is given."]}, "run_times": {"this_property": ["r²SCAN+SOC single point with band energies (44 atoms, 3×3×3 k-mesh, with a search for the band edges over many further k-points): 26 s on 16 vCPUs (Intel Xeon)."]}}